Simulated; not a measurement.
{"fragment": "Zr(CH3O)(MeCp)2(CH3)", "formula": "ZrC14H20O", "abbreviations": {"MeCp": "methylcyclopentadienyl, C6H7"}, "face": "ZrSi₂(021)", "about": "Part of a network of reactions for the thermal atomic layer deposition of ZrSi2 on itself. The slab was cut from the crystal at rev-vdW-DF2's lattice (a = 3.698, b = 14.789, c = 3.674 Å), and is 8.9 Å thick, with its lowest 56% of atoms held and Si outermost. In rev-vdW-DF2 it had the lowest surface energy, by only 2.8%, of 36 endings of 9 low-index faces that aren't polar, each in its smallest cell, at chemical potentials midway between those of the film's equilibria with its two neighbouring solids. In rev-vdW-DF2's tests of this slab with Cl, CO and an adatom, a finer k-mesh than the energies' moved an energy of adsorption by up to 0.02 eV (1.3%), a wider cell (where the site was the same) by 0.03 eV (2.3%), and more held layers by 0.10 eV (7.1%), where the percentages are of those energies' mean size. By rev-vdW-DF2's static energies this ending would take up more Si even at the film's Si-poor limit, so a lone fragment here binds to a face that would probably be partly covered.", "method": "Plane-wave PAW DFT. rev-vdW-DF2 made the structures and vibrations, from starts that learned potentials proposed, and r²SCAN+rVV10, optB88-vdW and RPBE are single points on those structures. optB88-vdW is close kin to rev-vdW-DF2, so their agreement shows little, and RPBE has no dispersion, so it binds large fragments too weakly. A star marks what is adsorbed. Each fragment is alone in its cell on a clean face, where a film that grows is crowded and rough. Energies are electronic, with no zero-point energy unless they say so. The slab is Zr30Si60, with its lowest 50 atoms held, in a cell of 1.53 nm² by 30 Å, with a dipole correction. Its k-mesh is 2×2 shifted for structures and 2×2 shifted for energies, which are extrapolated from a Gaussian smearing of 0.2 eV. Each energy had a search for lower electronic states. rev-vdW-DF2's also tested for a magnet, and the other methods have spin only where it found one. Free molecules and solids were relaxed in rev-vdW-DF2 too, in cells and meshes of their own, and each method has one cutoff for them and the slab. Atoms count as bonded within 1.22 times the sum of their covalent radii plus 0.1 Å, and hollows of different stacking aren't told apart. Wavenumbers are with the slab held still, so by the reduced mass the stretch of a bond to one of its atoms is too low, by up to about half where that atom is much the lighter.", "search": "The learned potential PET-MAD relaxed 112 starts, which were made by bringing the free molecule down onto the face, so a form that lies behind a barrier isn't among them. It then tried 96 changes to the lowest. Another learned potential relaxed 144 more starts. DFT relaxed 4 of the proposed structures. Its metal stayed off the slab. ", "known_errors": ["Against 9 binding energies of H, O and small molecules on Ru, Rh and Ir, derived from measurements, the mean absolute error was 0.33 eV (29% of the mean size) in rev-vdW-DF2, 0.49 (43%) in r²SCAN+rVV10, 0.33 (29%) in optB88-vdW and 0.29 (25%) in RPBE. In rev-vdW-DF2, all of them were too strong. RPBE's error is mostly that of NH₃ and two alkanes, which it binds too weakly or not at all. In rev-vdW-DF2, 7 differences between them of over 0.2 eV (0.61 on average) were 25% off, and 100% had the right sign. So rev-vdW-DF2 missed our pass mark (0.2 eV and 25%, with differences under 50% off and 85% right in sign). Trends between faces are barely tested. No measured case had a halogen, a precursor or a large ligand, or was on Mo or a compound.", "In all 26 whole reactions that were checked against tabulated enthalpies (of metal halides, carbonyls and RuO₄), all four methods put the way from the gaseous precursor to the film too far uphill, by a mean 1.6 to 1.9 eV a molecule (47% to 57% of the mean size). Their spread doesn't show this error, and how it's shared among the steps is unknown.", "A random 75 early fragments were searched again, about three times as hard and from another seed. In rev-vdW-DF2 that found a state over 0.1 eV lower (3% of a mean formation energy) in 6 of them, by at most 0.8 eV. The larger ones among them had had about 50 to 65 starts on PET-MAD, where later ones have 112."], "adsorption_energy_eV": {"reaction": "Zr(CH3O)(MeCp)2(CH3)(g) → Zr(CH3O)(MeCp)2(CH3)*", "rev-vdW-DF2": -1.42, "r²SCAN+rVV10": -1.62, "optB88-vdW": -1.5, "RPBE": 0.06, "range": "1.68 eV, 146% of their mean size (0.20 eV without RPBE)", "signs": "differ, but only by RPBE's"}, "formation_energy_eV": {"reaction": "Zr(solid) + 14 CH4(g) + H2O(g) → Zr(CH3O)(MeCp)2(CH3)* + 19 H2(g)", "rev-vdW-DF2": 9.76, "r²SCAN+rVV10": 11.06, "optB88-vdW": 9.41, "RPBE": 13.61, "range": "4.20 eV, 38% of their mean size (1.65 eV without RPBE)", "signs": "agree"}, "desorption": {"about": "Whole, by detailed balance with an ideal gas, assuming that every collision sticks with no barrier, on 15 sites a nm². It may react sooner. The adsorbate's atoms vibrate harmonically on a rigid slab, with imaginary modes and those under 50 cm⁻¹ raised to that, which understates the entropy of what is loosely bound.", "°C": [200, 300, 400], "rev-vdW-DF2_zero_point_change_on_adsorbing_eV": 0.05, "free_energy_of_adsorption_at_10_Pa_eV": {"rev-vdW-DF2": [0.14, 0.46, 0.77], "r²SCAN+rVV10": [-0.06, 0.25, 0.56], "optB88-vdW": [0.06, 0.37, 0.68]}, "log10_rate_constant_per_s": {"rev-vdW-DF2": [5.2, 7.6, 9.3], "r²SCAN+rVV10": [3.0, 5.8, 7.8], "optB88-vdW": [4.3, 6.9, 8.7], "range": [2.2, 1.8, 1.5]}, "unbound_at_this_structure_or_too_weakly_bound_for_a_rate_in": ["RPBE"]}, "in_rev-vdW-DF2": {"bonded": "C to 1 Si and 1 Zr; H to 1 Zr", "bonds_to_the_slab_Å": {"C2–Si(s)": [1.98], "C2–Zr(s)": [2.82], "H5–Zr(s)": [2.33]}, "own_bonds_Å": {"Zr1–C2": 2.59, "Zr1–C10": 2.54, "C6–C10": 1.5, "Zr1–C11": 2.49, "C10–C11": 1.43, "Zr1–C13": 2.54, "C11–C13": 1.43, "Zr1–C15": 2.56, "C13–C15": 1.41, "Zr1–C17": 2.54, "C10–C17": 1.42, "C15–C17": 1.43, "Zr1–C23": 2.58, "C19–C23": 1.5, "Zr1–C24": 2.49, "C23–C24": 1.43, "Zr1–C26": 2.52, "C24–C26": 1.43, "Zr1–C28": 2.54, "C26–C28": 1.41, "Zr1–C30": 2.56, "C23–C30": 1.41, "C28–C30": 1.43, "Zr1–O36": 1.92, "C32–O36": 1.41}, "bader_charge_e": -0.05, "bader_charges_e": {"Zr1": 2.1, "C2": -0.75, "C6": 0.05, "C10": -0.1, "C11": -0.19, "C13": -0.14, "C15": -0.15, "C17": -0.16, "C19": 0.04, "C23": -0.08, "C24": -0.19, "C26": -0.14, "C28": -0.17, "C30": -0.16, "C32": 0.51, "O36": -1.15}, "work_function_eV": {"clean": 4.93, "with_it": 3.13}, "d_band_centre_of_the_bonded_atoms_when_clean_eV": 1.31, "largest_move_of_a_slab_atom_Å": 0.26, "wavenumbers_cm-1": "22 32 38 46 57 60 73 79 101 106 117 136 149 163 166 172 196 213 224 235 256 269 280 310 325 328 335 344 357 484 493 598 602 612 614 626 627 789 790 795 800 815 837 840 842 854 886 894 912 928 928 967 970 1016 1016 1018 1020 1035 1038 1066 1070 1104 1119 1125 1132 1219 1220 1222 1226 1295 1342 1346 1368 1369 1371 1384 1388 1393 1395 1412 1423 1428 1435 1439 1446 1450 1484 1486 2720 2839 2887 2928 2930 2942 2957 2964 2982 2997 3014 3029 3077 3093 3103 3109 3112 3119 3145 3149", "poses_and_their_eV_above_it_on_the_structures_mesh": [["C to 1 Si and 1 Zr; H to 1 Zr", 0.0], ["C to 1 Si and 1 Zr; H to 1 Zr", 0.06]], "structure_Å": "Zr1 0.00 0.00 3.59; C2 -0.44 0.22 1.05; H3 0.20 -0.64 1.32; H4 -1.38 0.37 1.63; H5 0.15 1.18 1.08; C6 2.44 1.98 5.24; H7 3.15 1.94 4.41; H8 2.66 2.89 5.82; H9 2.61 1.12 5.90; C10 1.03 2.02 4.74; C11 -0.15 1.64 5.46; H12 -0.17 1.27 6.48; C13 -1.29 1.92 4.64; H14 -2.33 1.77 4.91; C15 -0.82 2.41 3.41; H16 -1.43 2.71 2.56; C17 0.61 2.46 3.46; H18 1.27 2.79 2.66; C19 0.93 -3.47 3.71; H20 1.77 -3.28 4.40; H21 0.60 -4.52 3.86; H22 1.30 -3.39 2.68; C23 -0.21 -2.54 3.96; C24 -0.51 -1.85 5.18; H25 0.07 -1.92 6.10; C26 -1.74 -1.14 5.01; H27 -2.24 -0.56 5.77; C28 -2.16 -1.32 3.68; H29 -3.06 -0.91 3.22; C30 -1.21 -2.18 3.03; H31 -1.27 -2.53 2.00; C32 3.18 -0.85 3.15; H33 3.26 -1.60 2.35; H34 3.60 -1.28 4.08; H35 3.78 0.04 2.86; O36 1.84 -0.49 3.34; Zr(s) 0.64 1.61 -1.16; Si(s) -1.19 -0.45 -0.66"}, "run_times": ["a search for a fragment's poses with the learned potential PET-MAD (126 atoms): 1,315 s on 16 vCPUs (Intel Xeon).", "relaxations with a learned potential, and not DFT (126 atoms): 39 s on one shared H100.", "rev-vdW-DF2 relaxation of a slab, 5 runs (90 to 126 atoms): 52 to 597 s each on 16 vCPUs (AMD EPYC, Intel Xeon).", "rev-vdW-DF2 single point on a slab, with a search for lower electronic states, 3 runs (90 to 126 atoms): 37 to 626 s each on 16 vCPUs (AMD EPYC, Intel Xeon).", "r²SCAN+rVV10 single point on a slab, with a search for lower electronic states, 2 runs (90 to 126 atoms): 193 to 246 s each on 16 vCPUs (Intel Xeon).", "optB88-vdW single point on a slab, with a search for lower electronic states, 2 runs (90 to 126 atoms): 37 to 41 s each on 16 vCPUs (AMD EPYC).", "RPBE single point on a slab, with a search for lower electronic states, 2 runs (90 to 126 atoms): 47 to 56 s each on 16 vCPUs (Intel Xeon).", "rev-vdW-DF2 force constants of an adsorbate by finite differences in the DFT code, 6 runs (126 atoms): 681 to 1,434 s each on 16 vCPUs (AMD EPYC, Intel Xeon)."]}